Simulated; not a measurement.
{"material": "amorphous SiO₂/largely crystalline HfO₂ with an oxide layer of 50% Lu and 50% Mo", "family": "dipole layers between amorphous silica and largely crystalline hafnia", "design": {"dopant": "Lu", "codopant": "Mo", "share": 50}, "added_cations_1e14_per_cm2": {"Lu": 3.63, "Mo": 3.63}, "method": "Learned potentials made this structure. NEP89 quenched the two films, and PET-MAD relaxed them, and then, with every mass set to 25 u, melted the middle of the stack at 5000 K, held it at 3200 K for 4.5 ps, cooled it to 1400 K in 9 ps and then to 100 K, and relaxed it. r²SCAN at 500 eV (PAW, Γ point, dipole correction) then relaxed it for up to 12 steps, towards 0.12 eV/Å. Atoms tagged 0 stayed where the potentials put them, and those tagged 2 moved as one body. The undoped stacks' and crystalline oxides' values were calculated beforehand in the DFT code, with the same PAW files. A threshold shift is the vacuum step of a blank, which is the same stack with a layer of HfO₂, less this stack's.", "check_against_measurements": "This method missed its check: for six elements, differences between mean shifts were 0.32 V off, where 0.25 was allowed and predicting no change gives 0.44. That supports a large change's direction, and not its size. The other quantities are unchecked. No measured shift was compared for Lu. No measured shift was compared for Mo.", "limits": "There is no silicon channel, gate metal or fixed charge, and the layer was put at the interface by hand. The potentials have no explicit long-range electrostatics. PET-MAD's energies favour large dipoles more than r²SCAN's do, so it probably exaggerates differences between layers. The slab's free faces can set its gap. The melt's height is fixed by an assumed volume for each oxide, which the added thickness mostly repeats.", "note": "This is one small glass. Its step scatters from glass to glass by 0.6 to 1.2 V, depending on the layer, so only the mean of many is a prediction. A state's shares are as the DFT code divides it among the atoms, and another division would give other shares.", "zero_of_the_shifts": "The blank only adds HfO₂ to HfO₂, which should shift nothing, yet its vacuum step lies 0.26 ± 0.05 V from that of the stack with no layer, for an unknown cause. So the zero of these shifts is unsure by about that much, and those from the blank were mostly more negative than the measured ones. This layer's mean shift is negative from the blank and positive from the stack with no layer, so the calculation doesn't show which way it moves a threshold.", "threshold_shift_of_all_cells_V": {"mean": -0.122, "standard_error": 0.081, "cells": 127, "mean_from_the_stack_with_no_layer": 0.147}, "r2SCAN": {"vacuum_step_hafnia_less_silica_eV": -2.042, "slab_gap_eV": 2.585, "highest_filled_state_shares": {"O": 0.92, "Si": 0.02, "Hf": 0.01, "Lu": 0.05, "Mo": 0.0}, "lowest_empty_state_shares": {"O": 0.4, "Si": 0.0, "Hf": 0.01, "Lu": 0.02, "Mo": 0.57}, "threshold_shift_V": 0.454, "largest_force_left_eV_per_angstrom": 0.392, "dopants": {"Lu": {"effective_coordination_number": 5.29, "oxygen_bond_angstrom": 2.205, "share_of_its_oxygens_on_Si": 0.26, "share_of_its_oxygens_on_Hf": 0.42}, "Mo": {"effective_coordination_number": 4.09, "oxygen_bond_angstrom": 1.801, "share_of_its_oxygens_on_Si": 0.17, "share_of_its_oxygens_on_Hf": 0.39}}, "Si_O_Si_bridges": 44, "oxygens_on_one_Si": 8, "O_O_bonds": 0}, "structure_from_the_learned_potentials": {"cell_angstrom": [10.5, 10.5, 30.0], "elements": "O Si O O Si O O O O O O O Si Si O O Si Si O O Si O O O O O O Si Si O Si Si O Si Si Si O Si O O O Si Si O O O O O Si Si O O Si Si O O O O O O Si O O O O Si O O O O Si O O O O Hf O O Hf O O O O O O O Hf O O O O O O Hf O O O O Hf O O O Hf Hf O O Hf Hf O O O O O O O O Hf O Hf O Hf Hf O Hf O Hf O Hf O Hf Hf O Hf O O Hf O Hf Hf O O Hf O Hf O O Lu O O O Lu Mo O O O O Mo Lu O O Mo O O O Lu O O O Mo O", "tags": "11101010001001110000010010011111101100010101111100010010000101001011001012222211221111222121212211221211112221111112122212222121211121212221121111111111111111111111111111", "positions_angstrom": [[2.475, 5.3, 10.288], [10.239, 9.465, 11.388], [0.986, 3.385, 12.25], [10.174, 3.996, 5.321], [4.652, 2.137, 11.247], [6.128, 1.006, 5.799], [5.6, 1.306, 10.258], [4.032, 7.667, 8.422], [0.287, 7.834, 7.637], [8.171, 8.088, 7.986], [3.314, 1.344, 11.717], [9.475, 1.37, 5.712], [5.433, 10.312, 6.693], [3.083, 4.024, 9.57], [9.888, 8.734, 9.977], [8.115, 2.479, 12.011], [9.619, 8.668, 8.387], [2.504, 10.096, 6.955], [2.319, 4.42, 5.7], [2.261, 8.677, 6.153], [0.765, 8.012, 6.092], [6.981, 6.802, 10.123], [1.303, 0.606, 6.582], [10.314, 9.224, 5.482], [8.953, 6.197, 11.817], [5.412, 8.695, 6.376], [7.575, 3.194, 5.623], [2.366, 6.571, 11.277], [2.328, 0.266, 12.438], [4.328, 3.489, 10.432], [7.332, 6.325, 11.664], [8.803, 1.409, 11.022], [10.212, 4.269, 9.95], [4.936, 7.294, 7.118], [6.917, 3.344, 12.68], [0.645, 3.147, 10.656], [6.409, 2.52, 7.925], [6.594, 1.3, 8.986], [6.242, 6.45, 7.565], [1.92, 2.896, 9.698], [8.523, 5.543, 8.545], [10.13, 6.824, 12.706], [10.264, 0.127, 6.366], [8.055, 1.263, 9.604], [5.316, 5.956, 18.775], [1.228, 10.137, 11.433], [6.81, 4.794, 11.998], [6.727, 7.371, 12.706], [9.132, 2.937, 6.03], [0.816, 5.0, 5.953], [6.099, 10.469, 8.176], [2.093, 7.798, 10.233], [6.217, 2.586, 6.3], [9.75, 4.507, 8.419], [1.07, 6.285, 12.243], [9.269, 3.171, 7.634], [0.504, 5.069, 7.551], [4.152, 6.164, 6.242], [0.719, 6.55, 5.389], [4.253, 9.218, 10.606], [3.755, 4.588, 6.472], [3.642, 6.787, 12.181], [2.544, 9.824, 8.547], [3.454, 4.271, 8.036], [9.009, 10.478, 11.722], [7.463, 6.754, 8.558], [5.54, 2.519, 12.547], [7.194, 3.44, 14.309], [3.888, 0.28, 6.552], [4.923, 3.544, 5.974], [3.263, 8.671, 9.484], [9.679, 10.195, 7.829], [3.735, 2.27, 18.737], [2.705, 2.449, 22.659], [10.479, 2.44, 22.854], [4.109, 7.69, 23.149], [2.737, 0.692, 24.61], [7.989, 0.692, 24.61], [0.007, 4.252, 19.228], [0.992, 0.339, 17.015], [10.473, 5.937, 22.858], [7.983, 4.191, 24.625], [3.181, 5.972, 15.833], [6.236, 1.962, 19.705], [8.691, 4.854, 16.344], [6.78, 4.338, 20.322], [9.356, 4.187, 23.149], [2.733, 4.189, 24.62], [0.298, 0.685, 24.669], [6.535, 3.287, 17.367], [2.697, 5.934, 22.662], [4.69, 7.816, 17.345], [7.946, 5.935, 22.664], [7.898, 5.94, 20.627], [7.956, 2.451, 22.664], [10.48, 9.435, 22.85], [6.285, 9.707, 19.374], [3.902, 7.879, 20.988], [1.447, 2.44, 24.241], [7.986, 7.688, 24.614], [4.751, 7.888, 14.741], [5.545, 7.695, 24.679], [2.275, 10.378, 15.437], [0.06, 0.879, 18.588], [1.726, 8.556, 15.592], [9.17, 4.217, 21.04], [4.109, 4.191, 23.149], [6.698, 2.443, 24.246], [5.226, 9.44, 22.857], [1.287, 4.084, 20.668], [8.744, 0.704, 21.006], [6.734, 7.574, 20.537], [9.21, 7.763, 20.908], [4.041, 3.84, 20.805], [10.156, 8.431, 12.61], [0.295, 7.688, 24.674], [5.189, 3.841, 19.152], [5.549, 0.691, 24.672], [9.361, 7.686, 23.146], [5.542, 4.191, 24.678], [7.966, 9.386, 20.522], [4.115, 0.693, 23.145], [2.734, 7.688, 24.616], [6.693, 5.94, 24.249], [5.23, 2.444, 22.856], [7.953, 2.563, 20.557], [5.222, 5.943, 22.863], [2.442, 9.35, 20.562], [2.704, 9.438, 22.661], [5.084, 7.909, 19.41], [10.113, 7.707, 18.808], [9.809, 7.478, 16.875], [1.446, 9.435, 24.241], [9.866, 6.539, 14.296], [7.956, 9.438, 22.662], [2.472, 2.553, 20.484], [0.292, 4.187, 24.675], [9.366, 0.687, 23.144], [6.696, 9.44, 24.243], [9.251, 2.531, 19.014], [1.201, 2.658, 18.554], [1.442, 5.935, 24.245], [0.991, 5.27, 17.759], [4.792, 0.635, 19.219], [6.183, 5.842, 15.9], [8.812, 2.054, 16.294], [2.256, 3.622, 16.958], [2.571, 2.149, 15.469], [3.348, 3.799, 13.483], [5.936, 10.091, 13.938], [8.194, 6.92, 15.593], [7.758, 3.382, 16.083], [3.141, 9.779, 13.431], [7.065, 8.722, 16.134], [3.674, 9.482, 18.992], [3.875, 0.696, 20.976], [1.897, 3.091, 13.903], [1.01, 6.615, 15.779], [1.477, 1.084, 13.622], [4.156, 4.392, 17.44], [4.676, 6.105, 16.76], [4.233, 10.361, 16.258], [9.313, 9.587, 18.949], [9.164, 5.912, 19.081], [4.828, 8.42, 12.453], [1.137, 4.26, 15.052], [1.32, 0.592, 20.156], [1.324, 8.071, 19.605], [5.514, 9.295, 15.402], [10.297, 1.802, 10.615]]}, "structure_after_r2SCAN": {"cell_angstrom": [10.5, 10.5, 30.0], "elements": "O Si O O Si O O O O O O O Si Si O O Si Si O O Si O O O O O O Si Si O Si Si O Si Si Si O Si O O O Si Si O O O O O Si Si O O Si Si O O O O O O Si O O O O Si O O O O Si O O O O Hf O O Hf O O O O O O O Hf O O O O O O Hf O O O O Hf O O O Hf Hf O O Hf Hf O O O O O O O O Hf O Hf O Hf Hf O Hf O Hf O Hf O Hf Hf O Hf O O Hf O Hf Hf O O Hf O Hf O O Lu O O O Lu Mo O O O O Mo Lu O O Mo O O O Lu O O O Mo O", "tags": "11101010001001110000010010011111101100010101111100010010000101001011001012222211221111222121212211221211112221111112122212222121211121212221121111111111111111111111111111", "positions_angstrom": [[2.482, 5.284, 10.273], [10.372, 9.491, 11.338], [0.925, 3.252, 12.097], [10.174, 3.996, 5.321], [4.737, 2.235, 11.25], [6.128, 1.006, 5.799], [5.634, 1.349, 10.273], [4.032, 7.667, 8.422], [0.287, 7.834, 7.637], [8.171, 8.088, 7.986], [3.396, 1.461, 11.734], [9.475, 1.37, 5.712], [5.433, 10.312, 6.693], [3.128, 4.024, 9.562], [9.928, 8.755, 9.967], [8.248, 2.492, 11.825], [9.619, 8.668, 8.387], [2.504, 10.096, 6.955], [2.319, 4.42, 5.7], [2.261, 8.677, 6.153], [0.765, 8.012, 6.092], [6.988, 6.888, 10.139], [1.303, 0.606, 6.582], [10.314, 9.224, 5.482], [9.164, 6.272, 11.48], [5.412, 8.695, 6.376], [7.575, 3.194, 5.623], [2.515, 6.561, 11.245], [2.455, 0.281, 12.349], [4.409, 3.567, 10.415], [7.542, 6.349, 11.588], [8.896, 1.346, 10.896], [10.242, 4.219, 9.919], [4.936, 7.294, 7.118], [7.107, 3.369, 12.551], [0.672, 3.038, 10.503], [6.409, 2.52, 7.925], [6.594, 1.3, 8.986], [6.242, 6.45, 7.565], [2.013, 2.85, 9.642], [8.523, 5.543, 8.545], [10.267, 6.804, 12.516], [10.264, 0.127, 6.366], [8.051, 1.096, 9.564], [4.722, 6.352, 18.354], [1.356, 10.17, 11.336], [7.034, 4.829, 11.893], [7.088, 7.316, 12.819], [9.132, 2.937, 6.03], [0.816, 5.0, 5.953], [6.099, 10.469, 8.176], [2.155, 7.802, 10.254], [6.217, 2.586, 6.3], [9.75, 4.507, 8.419], [1.272, 6.293, 12.292], [9.269, 3.171, 7.634], [0.504, 5.069, 7.551], [4.152, 6.164, 6.242], [0.719, 6.55, 5.389], [4.279, 9.293, 10.559], [3.755, 4.588, 6.472], [3.874, 6.789, 12.029], [2.544, 9.824, 8.547], [3.454, 4.271, 8.036], [9.162, 10.506, 11.75], [7.463, 6.754, 8.558], [5.68, 2.63, 12.511], [7.524, 3.464, 14.139], [3.888, 0.28, 6.552], [4.923, 3.544, 5.974], [3.283, 8.691, 9.464], [9.679, 10.195, 7.829], [3.324, 2.718, 18.224], [2.293, 2.89, 22.103], [10.067, 2.882, 22.298], [3.697, 8.131, 22.593], [2.325, 1.133, 24.054], [7.577, 1.134, 24.054], [-0.309, 4.681, 18.626], [0.927, 0.557, 16.668], [10.061, 6.378, 22.302], [7.571, 4.632, 24.069], [3.096, 6.278, 15.388], [5.792, 2.387, 19.236], [8.726, 4.886, 16.242], [6.469, 4.815, 19.685], [8.944, 4.629, 22.593], [2.321, 4.63, 24.064], [-0.114, 1.127, 24.113], [6.483, 3.239, 16.827], [2.284, 6.376, 22.106], [4.631, 8.222, 16.901], [7.534, 6.376, 22.108], [7.64, 6.384, 20.073], [7.544, 2.892, 22.108], [10.067, 9.876, 22.294], [5.892, 10.151, 18.89], [3.47, 8.33, 20.488], [1.034, 2.881, 23.685], [7.574, 8.129, 24.058], [4.906, 7.992, 14.547], [5.132, 8.136, 24.123], [2.322, 10.567, 15.301], [-0.357, 1.321, 17.871], [1.794, 8.76, 15.442], [8.804, 4.654, 20.499], [3.697, 4.633, 22.593], [6.286, 2.884, 23.69], [4.813, 9.881, 22.301], [0.877, 4.408, 20.116], [8.346, 1.15, 20.458], [6.401, 7.966, 19.928], [8.841, 8.227, 20.376], [3.608, 4.273, 20.325], [10.33, 8.418, 12.534], [-0.118, 8.13, 24.118], [4.791, 4.241, 18.776], [5.137, 1.133, 24.116], [8.949, 8.127, 22.59], [5.13, 4.632, 24.122], [7.596, 9.834, 19.961], [3.703, 1.134, 22.589], [2.322, 8.129, 24.06], [6.281, 6.382, 23.693], [4.818, 2.885, 22.3], [7.564, 3.0, 19.997], [4.81, 6.384, 22.307], [2.051, 9.866, 20.008], [2.291, 9.88, 22.105], [4.686, 8.322, 18.962], [9.774, 8.221, 18.225], [9.65, 7.816, 16.311], [1.033, 9.877, 23.685], [9.802, 6.429, 14.021], [7.543, 9.88, 22.106], [2.043, 2.857, 19.94], [-0.121, 4.628, 24.119], [8.954, 1.129, 22.588], [6.284, 9.881, 23.687], [8.83, 3.045, 18.462], [0.802, 3.035, 17.942], [1.03, 6.376, 23.689], [0.923, 5.64, 17.304], [4.443, 1.011, 18.443], [6.204, 6.043, 15.681], [8.998, 1.91, 16.162], [2.2, 3.948, 16.59], [2.683, 2.344, 15.24], [3.33, 3.972, 13.159], [5.99, 10.243, 13.793], [8.025, 7.086, 15.027], [7.946, 3.345, 15.925], [3.318, 9.8, 13.295], [7.101, 8.96, 15.937], [3.282, 9.877, 18.437], [3.471, 1.103, 20.349], [1.961, 3.156, 13.673], [0.923, 6.85, 15.463], [1.561, 1.052, 13.533], [4.215, 4.63, 16.83], [4.592, 6.444, 16.299], [4.397, 10.753, 16.183], [8.916, 10.057, 18.375], [8.935, 6.394, 18.556], [4.986, 8.473, 12.339], [1.1, 4.348, 14.707], [0.865, 1.051, 19.635], [0.956, 8.55, 19.049], [5.544, 9.491, 15.278], [10.347, 1.691, 10.318]]}, "run_times": ["melt and quench of 2 cells with the learned potential PET-MAD, 64 runs (170 atoms): 2,502 to 6,261 s each on 4 vCPUs (AMD EPYC, Intel Xeon).", "r²SCAN relaxation, 128 runs (170 atoms): 121 to 1,230 s each on 16 vCPUs (AMD EPYC, Intel Xeon).", "HSE06 single point, 4 runs (170 atoms): 420 to 879 s each on 16 vCPUs (AMD EPYC)."]}